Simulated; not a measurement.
{"formula": "Ba2Pt4Sb3As", "space_group": "P-4m2", "property": "optical response and colour of a metal", "method": {"name": "r²SCAN", "program": "dft", "known_error": "In our tests on 21 metals, its reflectance near 633 nm missed the measured one by 4 percentage points in the median, but by 19 to 28 in copper, TiN and AuAl₂, and in an earlier test by 38 in VN."}, "notes": ["The spectrum is that of independent particles, without local fields or spin–orbit coupling. The free electrons' damping isn't calculated, but taken as 0.1 eV. The transitions between bands are smeared by 0.1 eV, and their lifetimes, which would smooth peaks and dips, are left out.", "A reflectance is a flat surface's at normal incidence, and the colour is that of its mirror reflection in daylight. They and ε are means over polarisations. The film is free-standing and has that mean ε, and the sunlight is AM1.5G. The sphere is far smaller than the wavelength, and a value for a range is a mean over photon energy.", "The lowest plasmon is taken as the first energy at which ε₁ rises through zero with an ε₂ under 2, or under 5 if that zero is sharp. The strongest peak of energy loss can lie far higher. Over 8 eV ε₁ often grazes zero, so the plasmon can be many eV wide, and another zero could have counted. Its energy hasn't been tested against measurement."], "structure": {"cell": {"a": 4.753, "c": 10.443}, "sites": [["Ba", "2g", 0, 0.5, 0.2526], ["Pt", "1a", 0, 0, 0], ["Pt", "1b", 0.5, 0.5, 0], ["Pt", "2g", 0, 0.5, 0.6112], ["Sb", "1c", 0.5, 0.5, 0.5], ["Sb", "2g", 0, 0.5, 0.8735], ["As", "1d", 0, 0, 0.5]], "relaxed_in": "r²SCAN", "starting_structure": "a calculated one from the Alexandria database"}, "values": {"unscreened_plasma_energy_of_free_electrons_eV": 4.06, "least_unscreened_plasma_energy_over_polarisations_eV": 1.99, "polarisation_of_plasmon_and_onset": "across c", "lowest_plasmon_eV": 12.49, "interband_onset_eV": null, "reflectance_percent": {"450 nm": 35, "550 nm": 47, "633 nm": 53, "650 nm": 54}, "permittivity_at_633_nm": {"ε1": -3.5, "ε2": 12}, "interband_ε2": {"0.5 eV": 46, "0.75 eV": 30, "1 eV": 25, "1.25 eV": 23, "1.5 eV": 17, "2 eV": 11, "3 eV": 8.3, "5 eV": 7.9}, "plasmonic_quality_−ε1/ε2_at_633_nm": 0.29, "colour_CIELAB": {"L*": 74, "a*": 2, "b*": 13, "C*": 13}, "sunlight_absorbed_by_an_opaque_piece_percent": 44, "daylight_through_a_10_nm_film_percent": 40, "width_of_hyperbolic_range_eV": 0.0, "absorption_of_a_small_sphere_in_water_um2_per_um3": {"400 to 700 nm": 24, "700 to 1350 nm": 7.3}, "mean_interband_ε2_from_800_to_2500_nm": 26}, "ground_state": {"method": "r²SCAN", "program": "dft", "energy_above_hull_meV_per_atom": 23, "magnetic_order": "none"}, "notes_on_the_results": {"notes": ["The free electrons' plasma energy is 4.06 eV (4.8 across c and 2.0 along c). The plasmon is given for light polarised across c, where the crystal conducts best. That polarisation's ε₁ first rises through zero at 2.66 eV, but with an ε₂ of 9.0 that is too damped to count as a plasmon. The lowest zero that is sharp, or has little loss, is the plasmon at 12.49 eV.", "For light polarised across c, the ε₂ of the transitions between bands is already over 1 at 0.3 eV, the lowest energy that is looked at, so no onset is given. A clear window, in which it stays under 1 just above the plasmon, is looked for only where the plasmon lies under 5 eV.", "At 633 nm, depending on the polarisation, it reflects 51% across c and 58% along c, a contrast of 7 points.", "The absorption of a small sphere of it in water has no strong, clear peak between 0.5 and 5 eV. The sphere's plasmon needs ε₁ near −3.5 and a small ε₂.", "From 6.34 eV to 7.46 eV, ε₁ is negative for one polarisation and positive for another, and that is the widest of several such stretches. But to count as hyperbolic it has to be larger in size than ε₂ in both, and no such range is 0.05 eV wide. Within that stretch it comes nearest at 6.72 eV, where ε is −1.1 + 5.7i across c and 0.97 + 5.7i along c."]}, "run_times": {"this_property": ["r²SCAN single point with independent-particle optics (10 atoms, 294 k-points, 147-point k-mesh for the optics, 175 bands, k·p interpolation between the k-points): 2.8 min on 4 vCPUs (Intel Xeon)."]}}